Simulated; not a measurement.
{"what": "Modifying a surface, as before an etch: added O, on bare Rh(111)", "coverage": "18 O atoms in the cell, which is 24.1 per nm², or 3/2 for each (1×1) cell of the unreconstructed face", "series": "The coverage changes, through 1, 3, 4, 6, 9, 12 and 18 in the cell.", "method": "Plane-wave PAW DFT in our DFT code, with a smooth cutoff centred on 570 eV, a shifted 4×4 mesh, a dipole correction, and Gaussian smearing of 0.2 eV, extrapolated to zero. Slabs and gases were relaxed in r²SCAN+rVV10. RPBE and rev-vdW-DF2 are single points on the r²SCAN+rVV10 structures and lattice, and of those only rev-vdW-DF2 has dispersion. The cell keeps the untreated lattice, so a modified layer can be strained. Energies have no zero-point, thermal or spin–orbit terms, and none is a barrier. Each slab's energy had a search for lower electronic states, spin-polarised ones included. Each gas is the lowest of a few shapes, in each functional's own lowest spin, which needn't be the measured ground state.", "starting_surface": "Rh₆₀, over 74.6 Å². The slab was cut from the bulk crystal, with 5 atomic layers. The lowest 2 are held at the bulk's places.", "search": "Basin hopping with short anneals, on the learned potentials PET-MAD-XS and PET-MAD-S (1.6), which have no spin, tried 21,460 structures, with the added atoms on the surface, in its bonds and beneath it. From the lowest, 200 more were tried on another learned potential. The lowest structures on like materials were also tried here, first on a learned potential. The surface's own atoms could move, but none was added or lost. A structure didn't count if a molecule had come off, if two like added atoms had bonded, if one lay among the held atoms, or if it stood over 6 Å above the starting top. DFT calculated 12 of them and relaxed 5, with PET-MAD-S choosing the optimiser's steps. 8 others went uncalculated, for want of time. The lowest in this cell needn't be the real surface's form, nor one that it can reach.", "known_errors": "This kind's check against measurements passed for structures, and missed for energies and levels. In r²SCAN+rVV10, 25 bond lengths of adatoms on metals, Si and Ge were off by a mean 1.3% (0.03 Å), and the commonest site was right in all 30 layers, though for I on Ni(100) the lowest structure was a rebuilt one, and not the measured overlayer. It overbound H, O, Cl and I on metals by a mean 12% of the bond to the free atom (0.41 eV in 14 cases, against a mark of 8%), and by 28% in the four with a halogen. On those 14, rev-vdW-DF2 erred by 12% and RPBE by 5%. They take the lowest calculated coverage, which can be below the measured one. In r²SCAN+rVV10, eight changes of a work function, ionisation energy or electron affinity were off by a mean 38% (0.51 eV, against a mark of 25%), and 11 of 12 measured signs were right. The largest error was 87% (2.6 eV), for O on diamond, where the search found a rebuilt layer that the real surface needn't have. Against nine measured enthalpies of reactions among main-group gases, the bare electronic energies were off by a mean 2% (0.16 eV) in r²SCAN+rVV10, 8% in RPBE, 5% in rev-vdW-DF2 and 2% in HSE06. Against four of tungsten's fluorides, which also lack spin–orbit coupling, r²SCAN+rVV10 overbound by a mean 7% (0.9 eV). Removal energies haven't been checked against measurements, and aren't etch rates. They can jump by several eV between coverages, with how well the hole heals. Of about 1,600 whose remaining atoms another calculation also reached, a fifth were over 10% lower with the rest in its lowest known form. RPBE's removal energies can be far below the others'. In one test each on Si, TiN and HfO₂, relaxing the slabs in RPBE at its own volume raised them by 1, 5 and 19% (up to 0.65 eV), which closed under a fifth of that difference. A second search, twice as hard and from another seed, ended over 0.05 eV a cell above or below the first in 3 of 78 plain overlayers, and in 33 of 76 rebuilt layers. Those 33 differed by a median 3% of the mean reaction energy (0.04 eV), and four by over 10%. On the same structures and one k-point, VASP differed from our DFT code by a mean 0.7% in both 173 reaction energies (0.01 eV) and 100 removal energies (0.03 eV). Lower structures can still have been missed. A rebuilt layer's shift of levels depends on the structure that its search ended in, which all the methods share. In 76 such layers a second search moved it by a mean 22% (0.24 eV) in r²SCAN+rVV10, and by up to 2 eV, with a change of sign. It moved 78 plain overlayers' shifts by a mean 4%, and seven of those by 0.05 to 0.5 eV.", "doubts": ["Some of these results are doubtful; see the notes after them."], "lowest_structure_in_r²SCAN+rVV10": "Back bonds broken in the cell: 48. Added atoms that lie beneath a neighbour: 9. Atoms other than H, N, O, S and halogens that lie over 1.2 Å from the starting places that they best match: 11 Rh (up to 3.4 Å; 4 lifted by over 1.5 Å, and at most 2.5). With so many moved, another matching of the atoms could give far fewer broken and new bonds. New bonds among the surface's own atoms: 1 Rh–Rh.", "reaction_energies_eV (negative is downhill)": [{"reaction": "1/2 O₂(g) → O(surface)", "mean_from_the_starting_surface": {"r²SCAN+rVV10": -1.41, "RPBE": -0.8, "rev-vdW-DF2": -1.3}, "methods_on_its_sign": "they agree", "mean_from_12_to_18_in_the_cell": {"r²SCAN+rVV10": -1.23, "RPBE": -0.86, "rev-vdW-DF2": -1.22}}, {"reaction": "O(g) → O(surface)", "mean_from_the_starting_surface": {"r²SCAN+rVV10": -4.25, "RPBE": -3.7, "rev-vdW-DF2": -4.38}, "methods_on_its_sign": "they agree"}, {"reaction": "H₂O(g) → O(surface) + H₂(g)", "mean_from_the_starting_surface": {"r²SCAN+rVV10": 1.07, "RPBE": 1.56, "rev-vdW-DF2": 1.12}, "methods_on_its_sign": "they agree"}], "taking_off_an_atom": {"about": "The energy to take one atom of the surface into the gas, alone or with ligands from within 5 Å. PET-MAD-S ranked up to 12 unlike atoms that have enough within that reach, mostly with only their own and the nearest others, and DFT relaxed what the easiest of those left behind. That had no further search, so each value is an upper bound on its reaction's energy in this cell. A lone atom was taken from a modified site. Bonds and moves are net changes, since a like atom can drop into the hole. Only these products were tried.", "from_this_surface": [{"leaves_as": "Rh(g)", "its_unpaired_electrons_in_r²SCAN+rVV10": 3, "energy_eV": {"r²SCAN+rVV10": 6.79, "RPBE": 5.0, "rev-vdW-DF2": 6.76}, "methods_on_the_sign": "they agree", "bonds_cut": {"Rh–Rh": 2, "Rh–O": 5}, "net_bonds_gained_by_the_rest": {"Rh–O": 1}, "atoms_tried": 11, "largest_move_of_the_rest_Å": 1.06, "doubts": ["Some of these results are doubtful; see the notes after them."], "notes_on_the_results": {"doubts": ["It's magnetic in r²SCAN+rVV10 (11.6 μB over all atoms) but hardly or not at all in RPBE, so that may be r²SCAN's known excess of magnetism."]}}, {"leaves_as": "RhO₂(g)", "its_unpaired_electrons_in_r²SCAN+rVV10": 1, "energy_eV": {"r²SCAN+rVV10": 6.69, "RPBE": 3.89, "rev-vdW-DF2": 5.93}, "methods_on_the_sign": "they agree", "bonds_cut": {"Rh–Rh": 1, "Rh–O": 5}, "its_ligands": "It had 2 of its 2 ligands already.", "atoms_tried": 12, "largest_move_of_the_rest_Å": 0.3, "doubts": ["Some of these results are doubtful; see the notes after them."], "notes_on_the_results": {"doubts": ["It's magnetic in r²SCAN+rVV10 (10.1 μB over all atoms) but hardly or not at all in RPBE, so that may be r²SCAN's known excess of magnetism."]}}], "from_the_starting_surface": [{"leaves_as": "Rh(g)", "its_unpaired_electrons_in_r²SCAN+rVV10": 3, "energy_eV": {"r²SCAN+rVV10": 7.18, "RPBE": 6.11, "rev-vdW-DF2": 7.41}, "methods_on_the_sign": "they agree", "bonds_cut": {"Rh–Rh": 9}, "atoms_tried": 1, "largest_move_of_the_rest_Å": 0.04, "doubts": ["Some of these results are doubtful; see the notes after them."], "notes_on_the_results": {"doubts": ["It's magnetic in r²SCAN+rVV10 (10.7 μB over all atoms) but hardly or not at all in RPBE, so that may be r²SCAN's known excess of magnetism.", "In r²SCAN+rVV10 the program warned of: unconfirmed state.", "In RPBE the program warned of: unconfirmed state.", "In rev-vdW-DF2 the program warned of: unconfirmed state."]}}]}, "the_modified_layer": {"about": "All in r²SCAN+rVV10, as means over each group. For the surface's own atoms, two numbers are the values before and after the modification. Bonds are judged by distance. A back bond joins two of the starting surface's atoms, other than H and terminal groups, and counts as broken once it's 25% longer or another atom has gone into it. ICOHP (more negative for a stronger covalent bond, and not a bond energy) and the bond order ICOBI come from our DFT code's own, still provisional projection, and compare only between bonds of the same elements. Bader's charges are left out where their basins are in doubt. Löwdin's depend on the projection, and show only trends.", "added_atoms": [{"atoms": "8 O, bonded to 3 Rh", "height_over_those_Å": 0.61, "Bader_charge_e": -0.84, "Löwdin_charge_e": -0.64, "O–Rh": {"length_Å": 1.982, "range_Å": [1.91, 2.07], "ICOHP_eV": -3.54, "ICOBI": 0.5}}, {"atoms": "6 O, bonded to 4 Rh, with at least one of those over 0.6 Å above it", "height_over_those_Å": 0.13, "Bader_charge_e": -0.92, "Löwdin_charge_e": -0.7, "O–Rh": {"length_Å": 2.062, "range_Å": [1.98, 2.23], "ICOHP_eV": -2.72, "ICOBI": 0.36}}, {"atoms": "3 O, bonded to 3 Rh, with at least one of those over 0.6 Å above it", "height_over_those_Å": -0.37, "Bader_charge_e": -0.91, "Löwdin_charge_e": -0.71, "O–Rh": {"length_Å": 2.023, "range_Å": [1.95, 2.08], "ICOHP_eV": -3.12, "ICOBI": 0.42}}, {"atoms": "1 O, bonded to 2 Rh", "height_over_those_Å": 0.45, "Bader_charge_e": -0.77, "Löwdin_charge_e": -0.59, "O–Rh": {"length_Å": 1.922, "range_Å": [1.84, 2.01], "ICOHP_eV": -4.31, "ICOBI": 0.63}}], "lowest_and_highest_added_atom_over_the_starting_top_Å": [-0.82, 2.81], "mean_distance_to_the_nearest_like_added_atom_Å": {"O": 2.58}, "the_surface's_atoms": [{"atoms": "6 Rh, bonded to 1 O of the added atoms", "rise_Å": 0.0, "Bader_charge_e": [0.05, 0.21], "change_of_Löwdin_charge_e": 0.12, "size_of_the_Hirshfeld_moment_μB": [0.08, 0.07], "back_bonds_an_atom": {"before": 12.0, "kept": 9.7, "broken": 2.3}, "kept_back_bonds": {"to": "Rh", "length_Å": [2.676, 2.687], "ICOHP_eV": [-1.19, -1.16], "ICOBI": [0.205, 0.212]}}, {"atoms": "2 Rh, bonded to 2 O of the added atoms", "rise_Å": 0.16, "Bader_charge_e": [0.05, 0.43], "change_of_Löwdin_charge_e": 0.3, "size_of_the_Hirshfeld_moment_μB": [0.08, 0.04], "back_bonds_an_atom": {"before": 12.0, "kept": 9.5, "broken": 2.5}, "kept_back_bonds": {"to": "Rh", "length_Å": [2.676, 2.768], "ICOHP_eV": [-1.19, -0.99], "ICOBI": [0.205, 0.191]}}, {"atoms": "7 Rh, bonded to 4 O of the added atoms", "rise_Å": 0.71, "Bader_charge_e": [-0.05, 1.03], "change_of_Löwdin_charge_e": 0.77, "size_of_the_Hirshfeld_moment_μB": [0.26, 0.12], "back_bonds_an_atom": {"before": 9.0, "kept": 3.9, "broken": 5.1, "new": {"Rh": 0.1}}, "kept_back_bonds": {"to": "Rh", "length_Å": [2.671, 2.871], "ICOHP_eV": [-1.28, -0.68], "ICOBI": [0.256, 0.176]}}, {"atoms": "4 lifted Rh, bonded to 4 O of the added atoms", "rise_Å": 2.32, "Bader_charge_e": [-0.05, 1.12], "change_of_Löwdin_charge_e": 0.86, "size_of_the_Hirshfeld_moment_μB": [0.26, 0.23], "back_bonds_an_atom": {"before": 9.0, "kept": 2.5, "broken": 6.5}, "kept_back_bonds": {"to": "Rh", "length_Å": [2.678, 2.852], "ICOHP_eV": [-1.31, -0.79], "ICOBI": [0.262, 0.23]}}, {"atoms": "1 Rh, bonded to 5 O of the added atoms", "rise_Å": 1.3, "Bader_charge_e": [-0.05, 1.3], "change_of_Löwdin_charge_e": 1.02, "size_of_the_Hirshfeld_moment_μB": [0.26, 0.08], "back_bonds_an_atom": {"before": 9.0, "kept": 4.0, "broken": 5.0}, "kept_back_bonds": {"to": "Rh", "length_Å": [2.679, 2.925], "ICOHP_eV": [-1.31, -0.38], "ICOBI": [0.262, 0.143]}}], "broken_back_bonds_in_the_cell": 48, "the_cell's_net_and_summed_absolute_moments_μB": {"before": [8.81, 10.3], "after": [6.89, 10.9], "note": "6.4 of that last sum lies on the held atoms at the slab's back, and not in the modified layer."}}, "levels_eV": {"work_function_before_and_after": {"r²SCAN+rVV10": [5.24, 5.81], "RPBE": [4.99, 5.43], "rev-vdW-DF2": [5.44, 5.86]}, "its_change": {"r²SCAN+rVV10": 0.57, "RPBE": 0.44, "rev-vdW-DF2": 0.42}}, "other_structures": {"others_that_r²SCAN+rVV10_relaxed_to_within_0.01_to_0.2_eV_a_cell": 4}, "structure": {"about": "Relaxed in r²SCAN+rVV10, in Cartesian Å, and without its 36 deepest atoms.", "cell": [[9.279, 0.0, 0.0], [-4.639, 8.036, 0.0], [0.0, 0.0, 28.0]], "added": ["O -3.18 6.15 13.51", "O 3.07 0.64 13.30", "O 4.75 3.43 13.29", "O 1.03 2.06 13.25", "O 2.52 4.56 13.20", "O -1.50 3.49 13.17", "O 3.89 7.35 13.16", "O -0.12 6.01 13.14", "O 5.70 0.65 12.37", "O -2.82 5.99 10.74", "O -1.62 2.91 10.59", "O -0.01 6.16 10.58", "O 4.12 7.37 10.57", "O 4.88 3.38 10.57", "O 1.07 1.96 10.55", "O 3.30 0.67 10.54", "O 2.63 4.69 10.53", "O 6.31 0.06 9.88"], "others": ["Rh 2.90 2.64 13.23", "Rh 1.18 0.06 13.23", "Rh 4.31 5.37 13.23", "Rh -1.83 5.27 12.38", "Rh 6.20 3.02 12.03", "Rh -0.56 7.57 12.00", "Rh -0.16 2.83 11.91", "Rh 1.24 5.30 11.90", "Rh 2.60 7.83 11.84", "Rh -3.22 8.01 10.74", "Rh 4.53 5.36 10.72", "Rh 2.98 2.67 10.70", "Rh 0.72 6.65 8.78", "Rh -1.56 2.74 8.65", "Rh 3.22 8.03 8.64", "Rh -1.58 5.40 8.59", "Rh 5.38 3.94 8.55", "Rh 0.74 1.41 8.55", "Rh 3.11 0.03 8.54", "Rh 3.03 5.29 8.53", "Rh 5.42 1.34 8.50", "Rh 0.76 4.02 8.46", "Rh 5.42 6.66 8.43", "Rh 3.08 2.66 8.30"]}, "notes_on_the_results": {"doubts": ["It's magnetic in r²SCAN+rVV10 (10.9 μB over all atoms) but hardly or not at all in RPBE, so that may be r²SCAN's known excess of magnetism.", "Of the starting surface: It's magnetic in r²SCAN+rVV10 (10.3 μB over all atoms) but hardly or not at all in RPBE, so that may be r²SCAN's known excess of magnetism."]}, "run_times": ["r²SCAN+rVV10 relaxation of the starting surface in our DFT code, with other functionals' single points (60 atoms): 2,460 s on 16 vCPUs (AMD EPYC).", "r²SCAN+rVV10 relaxations of a gas in our DFT code, with other functionals' single points, 6 runs (1 to 3 atoms): 29 to 2,638 s each on 8 vCPUs (AMD EPYC).", "relaxations with the treatment undone, on the learned potential PET-MAD-S (1.6): 14 s on 32 vCPUs (AMD EPYC).", "r²SCAN+rVV10 relaxations of the surfaces that products leave behind, in our DFT code, with other functionals' single points, 2 runs (59 to 77 atoms): 1,596 to 8,945 s each on 32 vCPUs (AMD EPYC).", "basin hopping on the learned potentials PET-MAD-XS and PET-MAD-S (1.6), 2 runs (78 atoms): 1,725 to 2,640 s each on 16 vCPUs (AMD EPYC, Intel Xeon).", "random changes to structures, with no calculation: 9 s on 4 vCPUs (AMD EPYC).", "relaxations with a learned potential, and not DFT, 2 runs (78 atoms): 2 to 33 s each on one shared H100.", "r²SCAN+rVV10 relaxations of a coverage's candidates in our DFT code, with other functionals' single points (78 atoms): 20,601 s on 32 vCPUs (Intel Xeon)."]}